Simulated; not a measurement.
{"formula": "VPO4·2H2O", "space_group": "P2_1/c", "property": "orbital make-up of the electronic states", "method": {"name": "r²SCAN+U (U = 1 eV on V), with Löwdin's projections of the states", "program": "our DFT code", "known_error": "In our tests on eleven compounds of Cr to Ni, VASP's U, which acts on other orbitals than our DFT code's, gave the d states 1 to 9 points more of the valence edge, in one made the lowest empty state another band's, and moved the d states' centre up by up to 0.4 eV and the anion's p down by up to 0.6 in the five where those were compared, while another choice of orbitals often changes a share by 10 to 60% of itself."}, "notes": ["Our DFT code projects the states on free atoms' orbitals, made orthogonal by Löwdin's method, and our own script averages over energy, so counts and shares are approximate.", "A shell's centre is the mean energy of the middle 80% of its filled states, over all its element's atoms, and its marks are the means around their 10% and 90% points. Its count includes its share of the bonds, so a formally empty shell has one too.", "What a shell has below the lowest energy that is counted, as in the 2s bands of N, O and F, is left out, so its count can be short.", "Energies are from the valence-band top, and states are counted down to −12 eV. A shell may have gaps between its marks, so its centre is a mean and needn't be a level. Weight in a distant band can pull a mark far out, and the centre too.", "The U lowers the filled states of the shell that it acts on and raises the empty ones, so these figures depend on its size.", "The shares of the highest filled and the lowest empty state are means over any states that are degenerate with them. Those within 0.3 eV can differ, since a flatter band nearby can outweigh that state.", "The rest of the states lies in shells that aren't named, such as most elements' outer s, or in no orbital, as between the atoms. Most metals' empty p shells aren't projected on, so their neighbours' counts and shares take in part of that weight.", "The remaining notes are on the crystal's structure and ground state.", "In our tests on oxides, the gap in r²SCAN with a U missed measured ones by 0.5 eV on average, and was about as often too wide as too narrow.", "r²SCAN+U can choose the wrong magnetic order, or give one to a crystal that really has none."], "caution": "The crystal's structure or ground state is in some doubt; see the notes after the results.", "values": {"filled_shells": {"V 3d": {"electrons_per_atom": 3.0, "centre_eV": -2.31, "lower_mark_eV": -7.0, "upper_mark_eV": -0.2}, "H 1s": {"electrons_per_atom": 0.4, "centre_eV": -8.6, "lower_mark_eV": -9.6, "upper_mark_eV": -5.9}, "P 3p": {"electrons_per_atom": 1.0, "centre_eV": -6.64, "lower_mark_eV": -7.8, "upper_mark_eV": -3.9}, "O 2p": {"electrons_per_atom": 5.0, "centre_eV": -4.8, "lower_mark_eV": -8.6, "upper_mark_eV": -2.4}}, "shares_within_0.3_eV_of_the_valence_band_top_percent": {"V 3d": 73, "O 2p": 25, "the rest": 1}, "shares_within_0.3_eV_of_the_conduction_band_bottom_percent": {"V 3d": 86, "O 2p": 11, "P 3p": 1, "the rest": 2}, "shares_of_the_highest_filled_state_percent": {"V 3d": 70, "O 2p": 29, "the rest": 1}, "shares_of_the_lowest_empty_state_percent": {"V 3d": 88, "O 2p": 7, "P 3p": 3, "the rest": 2}, "other_spins_edge_below_the_valence_band_top_eV": 1.92, "other_spins_edge_above_the_conduction_band_bottom_eV": 1.3, "top_and_bottom_have_opposite_spins": false}, "structure": {"cell": {"a": 5.266, "b": 10.021, "c": 9.81, "beta": 119.1}, "sites": [["V", "4e", 0.1261, 0.1731, 0.2183], ["H", "4e", 0.0979, 0.0374, 0.7435], ["H", "4e", 0.361, 0.1568, 0.5297], ["H", "4e", 0.3628, 0.5606, 0.2918], ["H", "4e", 0.4073, 0.6921, 0.0229], ["P", "4e", 0.2609, 0.6413, 0.6718], ["O", "4e", 0.0511, 0.6713, 0.7367], ["O", "4e", 0.1488, 0.7027, 0.5091], ["O", "4e", 0.1505, 0.5574, 0.243], ["O", "4e", 0.2835, 0.012, 0.1646], ["O", "4e", 0.4056, 0.1458, 0.4437], ["O", "4e", 0.4393, 0.2011, 0.7177]], "relaxed_in": "r²SCAN+U (U = 1 eV on V)", "starting_structure": "a calculated one from the Materials Project"}, "ground_state": {"method": "r²SCAN+U", "program": "our DFT code", "energy_above_hull_meV_per_atom": 5, "magnetic_order": "ferromagnetic"}, "notes_on_the_results": {"notes": ["The remaining notes are on the crystal's structure and ground state.", "The crystal's relaxation moved far from the starting structure.", "The electrons with a U may settle in several states, and this is the lowest that a search found in this cell."]}, "run_times": {"this_property": ["Our DFT code, r²SCAN+U single point with density of states (48 atoms, 45 k-points, 462-point k-mesh for the density of states, spin-polarised): 5.4 min on 16 vCPUs (AMD EPYC)."]}}